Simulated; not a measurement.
{"formula": "C20H6F12O12S4", "space_group": "P-1", "property": "orbital make-up of the electronic states", "method": {"name": "r²SCAN+rVV10, with Löwdin's projections of the states", "program": "our DFT code", "known_error": "In our tests on 61 crystals, our DFT code and VASP agreed within 0.05 eV on a centre and 1 point on a share nine times in ten, but another choice of orbitals often changes a share by 10 to 60% of itself, and typically moves a centre by 0.1 eV, or by 0.3 for an early metal's d and 0.7 for a metal's p."}, "notes": ["Our DFT code projects the states on free atoms' orbitals, made orthogonal by Löwdin's method, and our own script averages over energy, so counts and shares are approximate.", "A shell's centre is the mean energy of the middle 80% of its filled states, over all its element's atoms, and its marks are the means around their 10% and 90% points. Its count includes its share of the bonds, so a formally empty shell has one too.", "Energies are from the valence-band top, and states are counted down to −12 eV. A shell may have gaps between its marks, so its centre is a mean and needn't be a level. Weight in a distant band can pull a mark far out, and the centre too.", "The shares of the highest filled and the lowest empty state are means over any states that are degenerate with them. Those within 0.3 eV can differ, since a flatter band nearby can outweigh that state.", "The rest of the states lies in shells that aren't named, such as most elements' outer s, or in no orbital, as between the atoms.", "The remaining notes are on the crystal's structure and ground state.", "In a crystal of molecules, the gap in r²SCAN+rVV10 was typically 35 to 45% narrower than by G₀W₀ in our tests."], "caution": "Some of these results are doubtful; see the notes after them.", "structure": {"cell": {"a": 4.87, "b": 9.333, "c": 13.952, "alpha": 102.05, "beta": 95.52, "gamma": 98.2}, "sites": [["C", "2i", 0.0025, 0.2139, 0.1453], ["C", "2i", 0.0939, 0.9564, 0.0166], ["C", "2i", 0.1059, 0.2237, 0.4435], ["C", "2i", 0.144, 0.8256, 0.9525], ["C", "2i", 0.1766, 0.1275, 0.1781], ["C", "2i", 0.2347, 0.9974, 0.1147], ["C", "2i", 0.3241, 0.5681, 0.3154], ["C", "2i", 0.3365, 0.7432, 0.9854], ["C", "2i", 0.4279, 0.9134, 0.1453], ["C", "2i", 0.4795, 0.7888, 0.0804], ["H", "2i", 0.3799, 0.6452, 0.9366], ["H", "2i", 0.3675, 0.2741, 0.8956], ["H", "2i", 0.4572, 0.0537, 0.7811], ["O", "2i", 0.0226, 0.0354, 0.6907], ["O", "2i", 0.0452, 0.6586, 0.7903], ["O", "2i", 0.1098, 0.4067, 0.8036], ["O", "2i", 0.2718, 0.4796, 0.1177], ["O", "2i", 0.3134, 0.17, 0.2746], ["O", "2i", 0.4607, 0.0389, 0.4014], ["S", "2i", 0.0987, 0.501, 0.1943], ["S", "2i", 0.2164, 0.0732, 0.3532], ["F", "2i", 0.0227, 0.167, 0.5172], ["F", "2i", 0.0997, 0.7225, 0.5986], ["F", "2i", 0.1637, 0.568, 0.3873], ["F", "2i", 0.3235, 0.3324, 0.4777], ["F", "2i", 0.4495, 0.7052, 0.32], ["F", "2i", 0.4874, 0.519, 0.6757]], "relaxed_in": "r²SCAN+rVV10", "starting_structure": "a measured one from the Crystallography Open Database"}, "values": {"filled_shells": {"C 2p": {"electrons_per_atom": 2.4, "centre_eV": -5.71, "lower_mark_eV": -10.7, "upper_mark_eV": -1.4}, "H 1s": {"electrons_per_atom": 0.7, "centre_eV": -5.83, "lower_mark_eV": -9.8, "upper_mark_eV": -3.3}, "O 2p": {"electrons_per_atom": 4.5, "centre_eV": -4.89, "lower_mark_eV": -8.5, "upper_mark_eV": -2.9}, "S 3p": {"electrons_per_atom": 1.4, "centre_eV": -7.82, "lower_mark_eV": -11.0, "upper_mark_eV": -4.8}, "F 2p": {"electrons_per_atom": 5.0, "centre_eV": -7.0, "lower_mark_eV": -10.5, "upper_mark_eV": -5.1}}, "shares_within_0.3_eV_of_the_valence_band_top_percent": {"C 2p": 93, "O 2p": 5, "S 3p": 1, "the rest": 2}, "shares_within_0.3_eV_of_the_conduction_band_bottom_percent": {"C 2p": 90, "O 2p": 2, "S 3p": 2, "the rest": 5}, "shares_of_the_highest_filled_state_percent": {"C 2p": 91, "O 2p": 6, "S 3p": 1, "the rest": 2}, "shares_of_the_lowest_empty_state_percent": {"C 2p": 90, "O 2p": 2, "S 3p": 2, "the rest": 5}}, "ground_state": {"method": "r²SCAN+rVV10", "program": "our DFT code", "energy_above_hull_meV_per_atom": 288, "magnetic_order": "none"}, "notes_on_the_results": {"notes": ["What a shell has below the lowest energy that is counted, as in the 2s bands of N, O and F, is left out, so its count can be short. That limit may run through a band here, so the marks and centres of C 2p, S 3p and F 2p may depend on it."]}, "run_times": {"this_property": ["Our DFT code, r²SCAN+rVV10 single point with density of states (54 atoms, 54 k-points, 336-point k-mesh for the density of states): 5.3 min on 16 vCPUs (Intel Xeon)."]}}